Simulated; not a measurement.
{"formula": "Rb3AgMo2O8", "space_group": "P-3m1", "property": "effective masses", "method": {"name": "r²SCAN without spin–orbit coupling or phonons, as the bare bands' conductivity masses, averaged over each edge's carriers at 300 K", "program": "The DFT code and BoltzTraP2 26.3.1"}, "notes": ["A carrier's mass is the harmonic mean over directions.", "The distance to the next band is the least at one k-point, among the states within 0.1 eV of the edge.", "A density-of-states mass gives the effective density of states at 300 K, and can lie under the conductivity mass where a band isn't parabolic.", "Values are capped at 50 mₑ. A heavier mass is only rough, and the interpolation's noise can make it far too light.", "The remaining notes are on the crystal's structure and ground state.", "r²SCAN puts Cu's and Ag's filled d levels too high, so such a compound's gap is typically 0.8 to 1.5 eV too narrow, and can close."], "caution": "Some of these results are doubtful; see the notes after them.", "structure": {"cell": {"a": 6.124, "c": 7.934}, "sites": [["Rb", "1a", 0, 0, 0], ["Rb", "2d", "1/3", "2/3", 0.3469], ["Ag", "1b", 0, 0, 0.5], ["Mo", "2d", "1/3", "2/3", 0.7836], ["O", "2d", "1/3", "2/3", 0.0046], ["O", "6i", 0.1772, 0.8228, 0.7023]], "relaxed_in": "r²SCAN", "starting_structure": "a calculated one from the Alexandria database"}, "values": {"electron_mass_mₑ": 5.9, "electron_masses_by_direction_mₑ": {"in the ab plane": 5.3, "along c": 7.5}, "electron_density_of_states_mass_mₑ": 13, "effective_density_of_conduction_states_at_300_K_per_cm3": 1.2e+21, "conduction_bottom_at": "M", "distance_to_the_next_conduction_band_eV": 0.0, "hole_mass_mₑ": 24, "hole_masses_by_direction_mₑ": {"in the ab plane": 16, "along c": "over 50"}, "hole_density_of_states_mass_mₑ": 19, "effective_density_of_valence_states_at_300_K_per_cm3": 2.1e+21, "valence_top_at": "A", "distance_to_the_next_valence_band_eV": 0.0}, "ground_state": {"method": "r²SCAN", "program": "dft", "energy_above_hull_meV_per_atom": 2, "magnetic_order": "none"}, "notes_on_the_results": {"notes": ["Holes, whose edge lies at A: 16.5 mₑ in the ab plane and 290 along c, with a harmonic mean of 24.1. Their density-of-states mass, with all bands and valleys, is 19.2 mₑ. Two bands meet at the edge, to within 5 meV."], "on_the_method": {"known_error": "We have no test on bands as narrow as its electrons' and holes', whose masses depend strongly on the functional, and whose real carriers often hop as small polarons."}}, "run_times": {"this_property": ["r²SCAN single point with band energies (14 atoms, 36 k-points, bands at 38 k-points): 14 s on 4 vCPUs (Intel Xeon).", "r²SCAN single point with band energies, 4 runs (14 atoms, 36 k-points): from 9 s (bands at 62 k-points) to 30 s (bands at 320 k-points) on 16 vCPUs, summing to 74 s.", "BoltzTraP2, band interpolation and Boltzmann transport (14 atoms, 7 bands, 292 irreducible k-points): 9 s on 4 vCPUs (AMD EPYC).", "Together these used 21 vCPU-minutes."]}}